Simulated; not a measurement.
{"formula": "CoC4N2H4Cl2", "space_group": "Cmmm", "property": "lattice thermal conductivity", "of": {"temperature_K": 300}, "method": {"name": "harmonic phonons by finite displacements in r²SCAN+rVV10", "program": "Our DFT code for the forces and phonopy 4.13 for the interpolation, with our own scripts for the force constants and sums", "known_error": "In our tests of r²SCAN, 11 of 136 crystals with a measured structure had an imaginary mode, and in 7 crystals whose lowest mode was at 20i to 73i cm⁻¹, VASP's lay within 9 cm⁻¹ of it."}, "notes": ["Its magnetic state has less symmetry than its space group, as has any distortion that comes with it, which can split modes, and where it makes two kinds of one named point, the softer is listed.", "The remaining notes are on the crystal's structure and ground state.", "Without a U, the gap in r²SCAN+rVV10 of a compound with moments on an open d shell can be several times too narrow.", "r²SCAN+rVV10 can choose the wrong magnetic order, or give one to a crystal that really has none."], "caution": "Some of these results are doubtful; see the notes after them.", "structure": {"cell": {"a": 6.994, "b": 12.016, "c": 3.491}, "sites": [["Co", "2a", 0, 0, 0], ["C", "8p", 0.0989, 0.4051, 0], ["N", "4g", 0.3011, 0, 0], ["H", "8p", 0.178, 0.328, 0], ["Cl", "4j", 0, 0.1422, 0.5]], "relaxed_in": "r²SCAN+rVV10", "starting_structure": "a measured one from the Crystallography Open Database"}, "values": {"conductivity_W_per_m_K": null}, "ground_state": {"method": "r²SCAN+rVV10", "program": "our DFT code", "energy_above_hull_meV_per_atom": 182, "magnetic_order": "antiferromagnetic"}, "notes_on_the_results": {"notes": ["No conductivity was calculated, since the Boltzmann equation needs every phonon to be real.", "There are imaginary modes at 1 of the 8 wavevectors that were calculated. The lowest calculated mode is 48i cm⁻¹ at Γ. It has 75% of its kinetic energy on C and 24% on H, and moves the atoms mostly along c. H moves furthest. So the crystal would distort at 0 K, unless zero-point motion prevents it. Heat can make such a structure stable, which harmonic phonons can't show.", "The remaining notes are on the crystal's structure and ground state.", "In its magnetic order, a distortion strains the crystal by up to 0.4% and shifts atoms by up to 0.02 Å, which is averaged out in the structure that is given."]}, "run_times": {"this_property": ["Our DFT code, r²SCAN+rVV10 single point, 123 runs (spin-polarised): from 18 s (26 atoms, 96 k-points) to 3.0 min (52 atoms, 48 k-points) on 16 vCPUs, summing to 2.6 h.", "Our DFT code, PBEsol+U single point, 2 runs (26 atoms, 36 k-points, spin-polarised): 23 to 26 s each on 4 vCPUs (Intel Xeon).", "Our DFT code, PBEsol+U search for the lowest filling of the orbitals (26 atoms, 18 k-points, spin-polarised, light settings): 86 s on 4 vCPUs (Intel Xeon).", "Our DFT code, PBEsol+U relaxation, 2 runs (26 atoms, spin-polarised): 9 s (128 k-points, 2 steps) and 20 s (36 k-points, 11 steps) on 16 vCPUs.", "Our DFT code, PBEsol+U single point with band energies, 3 runs (26 atoms, 128 k-points, spin-polarised): from 12 s (bands at 44 k-points) to 29 s (bands at 10 k-points) on 16 vCPUs, summing to 64 s.", "Our DFT code, PBEsol+U DFPT permittivity and Born charges with their ground state (26 atoms, 60 k-points, further k-points of its own for the field's response, spin-polarised): 83 s on 16 vCPUs (Intel Xeon).", "phonopy, phonon spectrum and thermal properties from given force constants (13 atoms): 6 s on 4 vCPUs (AMD EPYC).", "phonopy, phonon density of states from given force constants (13 atoms): 5 s on 4 vCPUs (AMD EPYC).", "Together these used 43 vCPU-hours."]}}